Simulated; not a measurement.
{"formula": "RbK2LuV2O8", "space_group": "P-3m1", "property": "refractive index and optical absorption", "method": {"name": "r²SCAN by independent particles, moved to HSE06's gap, without excitons, local fields, phonons or spin–orbit coupling", "program": "dft", "known_error": "In our tests on 54 crystals with direct gaps over 1.2 eV, it missed the refractive index measured below the gap by 3% on average, while Abbe numbers were about a quarter too high, and absorption near the edge was often only half the measured."}, "notes": ["r²SCAN puts lutetium's filled 4f level too high, so it may form the valence top here or mix into it, where a real crystal's doesn't.", "The onsets share the error of HSE06's gap. In our tests on 35 oxides of early transition metals to which it gave over 4 eV, HSE06's gap was always wider than the measured one, mostly an edge of absorption, by 1.0 eV on average.", "The remaining notes are on the crystal's structure and ground state.", "In a chromate or an alkali metal's vanadate, the gap in r²SCAN can be too wide, as four were by 15 to 23% in our tests."], "structure": {"cell": {"a": 5.884, "c": 7.593}, "sites": [["Rb", "1a", 0, 0, 0], ["K", "2d", "1/3", "2/3", 0.311], ["Lu", "1b", 0, 0, 0.5], ["V", "2d", "1/3", "2/3", 0.7514], ["O", "2d", "1/3", "2/3", 0.9685], ["O", "6i", 0.174, 0.826, 0.6711]], "relaxed_in": "r²SCAN", "starting_structure": "a calculated one from the Materials Project"}, "values": {"refractive_index_at_long_wavelengths": 1.84, "electronic_permittivity": 3.39, "refractive_index_at_589_nm": 1.88, "refractive_index_at_589_nm_by_polarisation": {"across c": 1.86, "along c": 1.93}, "birefringence_at_long_wavelengths": 0.062, "birefringence_at_589_nm": 0.066, "abbe_number": 29, "onset_of_direct_absorption_at_1_per_μm_eV": 5.12, "onset_above_band_gap_eV": 0.12, "onset_of_direct_absorption_at_10_per_μm_eV": 5.34, "direct_absorption_at_589_nm_per_μm": 0, "efficiency_of_an_ideal_solar_cell_0.5_μm_thick_by_direct_absorption_percent": 0.0}, "ground_state": {"method": "r²SCAN", "program": "dft", "energy_above_hull_meV_per_atom": 0, "magnetic_order": "none"}, "notes_on_the_results": {"notes": ["Every transition is moved up by 1.22 eV, which makes the least direct gap 5.12 eV, as in HSE06. The band gap in HSE06 is 4.99 eV, and without phonons nothing is absorbed between the two.", "The transition across r²SCAN's least direct gap, at Γ, is weak: its Kane energy 2|p|²/m is 0.56 eV, as a mean over polarisations (0.26 across c and 1.1 along c). Several states lie at each end, and the Kane energy is summed over those at one end. The first transition at that point whose mean Kane energy is 1 eV or more lies 0.19 eV higher.", "Up to 12 eV, the mean ε₂, smoothed by 0.1 eV, has peaks of 4.2 at 5.7 eV, 6.0 at 7.1 eV and 5.2 at 9.6 eV."]}, "run_times": {"this_property": ["HSE06 single point with band energies (14 atoms, 36 k-points, bands at 3 k-points): 29 s on 16 vCPUs (Intel Xeon).", "r²SCAN single point with independent-particle optics (14 atoms, 100 k-points, 125 bands, k·p interpolation between the k-points): 42 s on 4 vCPUs (Intel Xeon).", "r²SCAN single point with independent-particle optics (14 atoms, 100 k-points, 1 k-point for the optics, 42 empty bands): 21 s on 4 vCPUs (Intel Xeon).", "Together these used 12 vCPU-minutes."]}}